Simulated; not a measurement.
{"formula": "CuInW2O8", "space_group": "C2/c", "property": "electronic permittivity and Born charges", "method": {"name": "HSE06 perturbation theory, with the ions held, on the structure from r²SCAN", "program": "dft", "known_error": "In our tests of HSE06 on 19 crystals without moments, the electronic permittivity was typically 2% from the measured one, and at worst 35% too low."}, "notes": ["The indices and the reflectance, at normal incidence, hold well below the gap and above the vibrations, and the polarisability is by Clausius and Mossotti's relation. A single permittivity is a mean over directions, and the single index and the reflectance follow from the mean electronic permittivity. The principal indices are listed lowest first, and the birefringence is their spread.", "Tensors have x along a and y in the plane of a and b, and a Born tensor is that of the atom at its site's listed position, with a row for each direction of the field. An element's sites are numbered in the structure's order.", "The structure's stability wasn't tested in HSE06.", "The values leave out spin–orbit coupling.", "The remaining notes are on the crystal's structure and ground state.", "r²SCAN puts Cu's and Ag's filled d levels too high, so such a compound's gap is typically 0.8 to 1.5 eV too narrow, and can close."], "caution": "Some of these results are doubtful; see the notes after them.", "structure": {"cell": {"a": 9.583, "b": 11.667, "c": 4.97, "beta": 91.46}, "sites": [["Cu", "4e", 0, 0.1554, 0.25], ["In", "4e", 0, 0.6619, 0.25], ["W", "8f", 0.2412, 0.0883, 0.7474], ["O", "8f", 0.1187, 0.1877, 0.5963], ["O", "8f", 0.1292, 0.3178, 0.1024], ["O", "8f", 0.1454, 0.4474, 0.5618], ["O", "8f", 0.1419, 0.0502, 0.0563]], "relaxed_in": "r²SCAN", "starting_structure": "a measured one from the Crystallography Open Database"}, "values": {"electronic_permittivity": 5.71, "refractive_index": 2.39, "principal_refractive_indices": [2.252, 2.381, 2.527], "birefringence": 0.275, "reflectance_below_the_gap": 0.168, "electronic_polarisability_Å3_per_formula_unit": 20.2, "electronic_permittivity_tensor": [[5.91, 0, 0.34], [0, 5.07, 0], [0.34, 0, 6.14]], "born_charges_e": [{"site": "Cu", "mean": 1.04, "tensor": [[1.06, 0, -0.27], [0, 1.2, 0], [-0.11, 0, 0.86]]}, {"site": "In", "mean": 4.3, "tensor": [[5.11, 0, 0.28], [0, 3.97, 0], [0.28, 0, 3.84]]}, {"site": "W", "mean": 6.44, "tensor": [[5.69, 0.62, 0.1], [0.61, 5.98, -0.47], [0.54, 0.57, 7.65]]}, {"site": "O1", "mean": -2.02, "tensor": [[-2.04, 1.15, -0.34], [1.25, -2.54, 0.51], [-0.75, 0.66, -1.49]]}, {"site": "O2", "mean": -2.33, "tensor": [[-2.88, -1.41, -1.21], [-1.29, -2.02, -0.71], [-1.35, -0.8, -2.1]]}, {"site": "O3", "mean": -2.52, "tensor": [[-2.49, -0.51, 0.95], [-0.48, -1.97, -0.56], [0.84, -0.68, -3.11]]}, {"site": "O4", "mean": -2.24, "tensor": [[-1.37, 0.08, 0.49], [-0.05, -2.03, 1.28], [0.64, 1.5, -3.31]]}]}, "ground_state": {"method": "r²SCAN", "program": "dft", "energy_above_hull_meV_per_atom": 0, "magnetic_order": "none"}, "notes_on_the_results": {"notes": ["Where the gap without exact exchange is narrow or closed, as it is here, HSE06's electronic permittivity can be far off."]}, "run_times": {"this_property": ["HSE06 single point (24 atoms, 30 k-points): 31 s on 16 vCPUs (AMD EPYC).", "HSE06 DFPT permittivity and Born charges with their ground state (24 atoms, 30 k-points): 19 min on 32 vCPUs (AMD EPYC).", "Together these used 10 vCPU-hours."]}}